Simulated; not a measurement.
{"formula": "ZrGeTe4", "space_group": "Cmc2_1", "property": "point defect", "of": {"defect": "Se on Te's site", "site": ["Te", "4a", 0, 0.2217, 0.4233]}, "method": {"name": "r²SCAN+rVV10 supercell at one k-point, searched from several starting structures in PBEsol, corrected for its size, and set against HSE06's band edges", "program": "VASP 6.6.1, with our DFT code for the band edges and the permittivity, and pydefect 0.10.1 for the correction"}, "notes": ["Charges from +2 to −2 were calculated, in a supercell of 48 atoms whose images lie 10.1 Å apart. There, at one mean-value k-point, away from Γ, VASP relaxed 17 defect structures with PBEsol, and then, with r²SCAN+rVV10, the best at each charge that the defect held. A relaxation stops, often at its first step in the second functional, once it is predicted to gain under 4 meV more in the first or 8 meV in the second, and that gain is counted. One that runs out of steps may have up to 50 meV left. The size correction (after Kumagai and Oba) uses a static permittivity of 11 to 21 by axis. Of three sites it is on the one that is lowest at a charge of 0, by 0.12 and 0.15 eV in PBEsol. Its other charges were started only there, and on another site its levels may differ. Of the four sites that Te has, only three were calculated.", "An electron that might trap itself beside it wasn't sought. Only the nearest neighbours are listed, so longer bonds may be left out."], "caution": "The crystal's structure or ground state is in some doubt; see the notes after the results.", "values": {"host_band_gap_eV": 0.75, "stable_charges": [0], "transition_levels": [], "formation_energy_with_fermi_level_at_valence_band_top_eV": {"0": 0.04}, "formation_energy_with_fermi_level_in_mid_gap_eV": 0.04, "growth_for_these_energies": {"favours_the_defect": "most", "chemical_potentials_from_elements_at_0_K_eV": {"Se": -0.62, "Te": 0.0}, "in_equilibrium_with": ["elemental Te", "solid GeTe from Alexandria", "solid ZrSe₂ from the Materials Project"]}}, "structure": {"cell": {"a": 4.007, "b": 16.194, "c": 11.078}, "sites": [["Zr", "4a", 0, 0.1529, 0], ["Ge", "4a", 0, 0.2716, 0.1911], ["Te", "4a", 0, 0.1208, 0.7264], ["Te", "4a", 0, 0.2217, 0.4233], ["Te", "4a", 0, 0.3994, 0.6859], ["Te", "4a", 0, 0.4815, 0.4698]], "relaxed_in": "r²SCAN+rVV10", "starting_structure": "a measured one from the Crystallography Open Database"}, "ground_state": {"method": "r²SCAN+rVV10", "program": "our DFT code", "energy_above_hull_meV_per_atom": 0, "magnetic_order": "none"}, "notes_on_the_results": {"notes": ["Aligned by the mean electrostatic potential, HSE06's valence-band top lies 0.15 eV below r²SCAN+rVV10's, and its conduction-band bottom 0.15 eV above r²SCAN+rVV10's, whose gap is 0.45 eV with the supercell's settings. These values leave out spin–orbit coupling, which narrows the ground state's gap by 0.09 eV. Unless it is said below, a deep level stays put while those edges move, so its depth changes by that edge's shift.", "The defect is neutral at every Fermi level, with no level in the gap.", "At a charge of 0, it has 1 Ge at 2.52 Å and 2 Zr at 2.76 Å, where Te had 1 Ge at 2.70 Å and 2 Zr at 2.98 Å, and lies 0.3 Å off the site.", "The remaining notes are on the crystal's structure and ground state.", "In r²SCAN+rVV10, a gap as narrow as this crystal's is often half the real one, or less."], "on_the_method": {"known_error": "This sort of defect wasn't checked systematically, but donors' levels deeper than 0.1 eV were 0.4 eV from measured ones on average, and anion vacancies' 0.6 eV; formation energies were 0.5 eV off for Schottky and Frenkel pairs, nearly all in halides, and a like calculation of neutral oxygen vacancies was 0.8 eV off."}}, "run_times": {"this_property": ["Our DFT code, r²SCAN single point, 2 runs (12 atoms): 9 s (24 k-points) and 18 s (120 k-points) on 4 vCPUs (AMD EPYC).", "Our DFT code, r²SCAN single point with band energies (12 atoms, 81 k-points, bands at 100 k-points): 24 s on 16 vCPUs (AMD EPYC).", "Our DFT code, r²SCAN single point with band energies (12 atoms, 81 k-points, bands at 18 k-points): 30 s on 4 vCPUs (AMD EPYC).", "Our DFT code, HSE06 single point with band energies (12 atoms, 81 k-points, bands at 4 k-points): 2.9 min on 32 vCPUs (AMD EPYC).", "Our DFT code, r²SCAN single point with band energies (12 atoms, 81 k-points, bands at 4 k-points): 23 s on 4 vCPUs (AMD EPYC).", "Our DFT code, r²SCAN DFPT Γ-point phonons, permittivity and Born charges with their ground state (12 atoms, 120 k-points, further k-points of its own for the field's response): 3.2 min on 16 vCPUs (AMD EPYC).", "pydefect, finite-size charge corrections, 12 runs: 2 s each on 4 vCPUs (AMD EPYC), summing to 24 s.", "Its runs, timed or not, include those on the perfect crystal, and any on an element, but not those behind its hull of competing phases."]}}